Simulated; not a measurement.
{"material": "amorphous P₀.₈Hf₀.₂O₂.₄ on GaN", "family": "amorphous insulators on GaN and silicon carbide", "design": {"channel": "GaN", "host": "P", "guest": "Hf", "share": 0.2, "nitrogen": 0}, "what": "one periodic stack of amorphous P₀.₈Hf₀.₂O₂.₄ and GaN(0001), with two interfaces", "formula": "Ga120Hf7H18N120O93P28", "method": "Quenched from the melt with the learned potential PET-MAD, and partly relaxed in r²SCAN with the channel's inner planes held. The barriers use this stack's line-up, HSE06 edges for the channel, and dielectric-dependent PBE0 edges for the vibrating glass. The channel is two mirrored halves, whose backs are capped with hydrogen and face each other across a gap.", "check_against_measurements": {"summary": "Barriers for holes were compared with 18 photoemission values from three groups, mostly of simple oxides on GaN. A change of insulator within one group's values was 0.63 eV off, against 1.03 eV for predicting no change, but among the metal oxides alone it was hardly better than predicting no change. Barriers for electrons failed the same check (1.6 eV off, no better than no change), and oxynitrides, the interface's own dipole and the other properties are unchecked.", "properties": {"barrier for holes": {"bar": "missed, with an error in a change of 0.63 eV, where 0.5 was allowed and predicting no change gives 1.03", "least_change_taken_as_resolved": "0.65 eV"}}, "failed": {"barrier for electrons": "an error in a change of 1.63 eV, against a bar of 0.50 and 1.60 for predicting no change"}}, "known_limit": "Against 12 measured cases on GaN and SiC, ten of this method's conduction edges were within about 0.8 eV, as often high as low. MgO's was about 3 eV too low, and that of an oxide of Al and Ti 1.5 eV too high. So a change in the barrier for electrons between insulators was no better than predicting none.", "caveats": ["By our own rule, a cell is partly crystallised if its cations' strongest Bragg peak is over half a perfect crystal's. Glassy ones have 0.15 to 0.4 of it, and some lie between.", "The hybrid's gaps of these glasses can miss those of real films by about 2 eV either way. Silica's is 9.9 eV against a measured 8.9 (Afanas'ev and Stesmans, 2000), and MgO's barriers on GaN are 2.3 eV for holes and 0.1 for electrons, against a measured 1.2 and 2.8 (Supardan and colleagues, 2019)."], "quench_ps": 13.8, "partly_crystallised": false, "strongest_bragg_peak_of_the_cations": 0.268, "barriers_ev": {"electrons": 4.112, "holes": 1.827}, "r2scan_gap_at_one_k_point_ev": 1.755, "largest_force_left_ev_angstrom": 0.112, "structure_from_learned_potential": {"lattice_angstrom": [[9.567, 5.524, 0.0], [-9.567, 5.524, 0.0], [0.0, 0.0, 48.581]], "sites_fractional": [["Ga", 0.0035, 0.4955, 0.5781], ["Ga", 0.1623, 0.8211, 0.5805], ["Ga", 0.0029, 0.0039, 0.5762], ["Ga", 0.1719, 0.3339, 0.5754], ["Ga", 0.3464, 0.6713, 0.5785], ["Ga", 0.3365, 0.1663, 0.5769], ["Ga", 0.5042, 0.5009, 0.5751], ["Ga", 0.6719, 0.8358, 0.5774], ["Ga", 0.5035, 0.0107, 0.5785], ["Ga", 0.6714, 0.3337, 0.5787], ["Ga", 0.8298, 0.6625, 0.5776], ["Ga", 0.8351, 0.1638, 0.5757], ["N", 0.1731, 0.6633, 0.5662], ["N", 0.3265, 0.9925, 0.5662], ["N", 0.17, 0.1655, 0.5631], ["N", 0.3371, 0.5042, 0.5632], ["N", 0.5074, 0.844, 0.5654], ["N", 0.5064, 0.3318, 0.5639], ["N", 0.6672, 0.6699, 0.5632], ["N", 0.8359, 0.0, 0.5628], ["N", 0.6741, 0.1718, 0.5635], ["N", 0.8399, 0.5006, 0.5647], ["N", 0.0001, 0.8324, 0.566], ["N", 0.0026, 0.3296, 0.5639], ["Ga", 0.1679, 0.6664, 0.525], ["Ga", 0.3319, 0.9984, 0.5249], ["Ga", 0.167, 0.1663, 0.5235], ["Ga", 0.3338, 0.5012, 0.5236], ["Ga", 0.5014, 0.8353, 0.5247], ["Ga", 0.5013, 0.3328, 0.524], ["Ga", 0.6669, 0.6676, 0.5236], ["Ga", 0.8334, 0.9999, 0.5234], ["Ga", 0.6677, 0.1678, 0.5239], ["Ga", 0.8339, 0.4996, 0.5245], ["Ga", 0.0002, 0.8331, 0.5248], ["Ga", 0.0001, 0.3327, 0.5238], ["N", 0.0, 0.5, 0.5109], ["N", 0.1667, 0.8333, 0.5109], ["N", 0.0, 0.0, 0.5109], ["N", 0.1667, 0.3333, 0.5109], ["N", 0.3333, 0.6667, 0.5109], ["N", 0.3333, 0.1667, 0.5109], ["N", 0.5, 0.5, 0.5109], ["N", 0.6667, 0.8333, 0.5109], ["N", 0.5, 0.0, 0.5109], ["N", 0.6667, 0.3333, 0.5109], ["N", 0.8333, 0.6667, 0.5109], ["N", 0.8333, 0.1667, 0.5109], ["Ga", 0.0, 0.5, 0.4706], ["Ga", 0.1667, 0.8333, 0.4706], ["Ga", 0.0, 0.0, 0.4706], ["Ga", 0.1667, 0.3333, 0.4706], ["Ga", 0.3333, 0.6667, 0.4706], ["Ga", 0.3333, 0.1667, 0.4706], ["Ga", 0.5, 0.5, 0.4706], ["Ga", 0.6667, 0.8333, 0.4706], ["Ga", 0.5, 0.0, 0.4706], ["Ga", 0.6667, 0.3333, 0.4706], ["Ga", 0.8333, 0.6667, 0.4706], ["Ga", 0.8333, 0.1667, 0.4706], ["N", 0.1667, 0.6667, 0.4574], ["N", 0.3333, 1.0, 0.4574], ["N", 0.1667, 0.1667, 0.4574], ["N", 0.3333, 0.5, 0.4574], ["N", 0.5, 0.8333, 0.4574], ["N", 0.5, 0.3333, 0.4574], ["N", 0.6667, 0.6667, 0.4574], ["N", 0.8333, 1.0, 0.4574], ["N", 0.6667, 0.1667, 0.4574], ["N", 0.8333, 0.5, 0.4574], ["N", 0.0, 0.8333, 0.4574], ["N", 1.0, 0.3333, 0.4574], ["Ga", 0.1667, 0.6667, 0.4172], ["Ga", 0.3333, 1.0, 0.4172], ["Ga", 0.1667, 0.1667, 0.4172], ["Ga", 0.3333, 0.5, 0.4172], ["Ga", 0.5, 0.8333, 0.4172], ["Ga", 0.5, 0.3333, 0.4172], ["Ga", 0.6667, 0.6667, 0.4172], ["Ga", 0.8333, 1.0, 0.4172], ["Ga", 0.6667, 0.1667, 0.4172], ["Ga", 0.8333, 0.5, 0.4172], ["Ga", 0.0, 0.8333, 0.4172], ["Ga", 1.0, 0.3333, 0.4172], ["N", 0.0, 0.5, 0.404], ["N", 0.1667, 0.8333, 0.404], ["N", 0.0, 0.0, 0.404], ["N", 0.1667, 0.3333, 0.404], ["N", 0.3333, 0.6667, 0.404], ["N", 0.3333, 0.1667, 0.404], ["N", 0.5, 0.5, 0.404], ["N", 0.6667, 0.8333, 0.404], ["N", 0.5, 0.0, 0.404], ["N", 0.6667, 0.3333, 0.404], ["N", 0.8333, 0.6667, 0.404], ["N", 0.8333, 0.1667, 0.404], ["Ga", 0.0, 0.5, 0.3637], ["Ga", 0.1667, 0.8333, 0.3637], ["Ga", 0.0, 0.0, 0.3637], ["Ga", 0.1667, 0.3333, 0.3637], ["Ga", 0.3333, 0.6667, 0.3637], ["Ga", 0.3333, 0.1667, 0.3637], ["Ga", 0.5, 0.5, 0.3637], ["Ga", 0.6667, 0.8333, 0.3637], ["Ga", 0.5, 0.0, 0.3637], ["Ga", 0.6667, 0.3333, 0.3637], ["Ga", 0.8333, 0.6667, 0.3637], ["Ga", 0.8333, 0.1667, 0.3637], ["N", 0.1667, 0.6667, 0.3505], ["N", 0.3333, 1.0, 0.3505], ["N", 0.1667, 0.1667, 0.3505], ["N", 0.3333, 0.5, 0.3505], ["N", 0.5, 0.8333, 0.3505], ["N", 0.5, 0.3333, 0.3505], ["N", 0.6667, 0.6667, 0.3505], ["N", 0.8333, 1.0, 0.3505], ["N", 0.6667, 0.1667, 0.3505], ["N", 0.8333, 0.5, 0.3505], ["N", 0.0, 0.8333, 0.3505], ["N", 1.0, 0.3333, 0.3505], ["H", 0.3333, 1.0, 0.3295], ["H", 0.1667, 0.1667, 0.3295], ["H", 0.3333, 0.5, 0.3295], ["H", 0.5, 0.8333, 0.3295], ["H", 0.6667, 0.6667, 0.3295], ["H", 0.6667, 0.1667, 0.3295], ["H", 0.8333, 0.5, 0.3295], ["H", 0.0, 0.8333, 0.3295], ["H", 1.0, 0.3333, 0.3295], ["Ga", 0.9932, 0.4974, 0.0021], ["Ga", 0.1595, 0.8326, 0.0004], ["Ga", 0.9953, 0.9969, 0.0014], ["Ga", 0.162, 0.3313, 0.0], ["Ga", 0.3231, 0.6609, 0.9993], ["Ga", 0.3384, 0.1668, 0.9993], ["Ga", 0.5014, 0.5052, 0.9987], ["Ga", 0.6639, 0.8305, 0.9999], ["Ga", 0.497, 0.9969, 0.0002], ["Ga", 0.6646, 0.3411, 0.0006], ["Ga", 0.8314, 0.6634, 0.0005], ["Ga", 0.8254, 0.1669, 0.0005], ["N", 0.1619, 0.6671, 0.0133], ["N", 0.3303, 0.9963, 0.0127], ["N", 0.1676, 0.1662, 0.0113], ["N", 0.3302, 0.4982, 0.0123], ["N", 0.4928, 0.8266, 0.0124], ["N", 0.4951, 0.3372, 0.0134], ["N", 0.667, 0.6664, 0.0135], ["N", 0.8287, 0.0011, 0.0127], ["N", 0.6595, 0.1691, 0.0131], ["N", 0.8345, 0.5024, 0.0152], ["N", 0.9955, 0.8321, 0.0148], ["N", 0.995, 0.3289, 0.0138], ["Ga", 0.1664, 0.6672, 0.0535], ["Ga", 0.333, 0.9994, 0.0532], ["Ga", 0.1676, 0.167, 0.0528], ["Ga", 0.3338, 0.5001, 0.0529], ["Ga", 0.4988, 0.8319, 0.053], ["Ga", 0.4995, 0.3345, 0.0532], ["Ga", 0.667, 0.6663, 0.0533], ["Ga", 0.8325, 1.0, 0.0533], ["Ga", 0.6657, 0.1675, 0.0533], ["Ga", 0.8337, 0.5008, 0.0544], ["Ga", 0.9993, 0.8324, 0.054], ["Ga", 0.9993, 0.3325, 0.0537], ["N", 0.0, 0.5, 0.0666], ["N", 0.1667, 0.8333, 0.0666], ["N", 0.0, 0.0, 0.0666], ["N", 0.1667, 0.3333, 0.0666], ["N", 0.3333, 0.6667, 0.0666], ["N", 0.3333, 0.1667, 0.0666], ["N", 0.5, 0.5, 0.0666], ["N", 0.6667, 0.8333, 0.0666], ["N", 0.5, 0.0, 0.0666], ["N", 0.6667, 0.3333, 0.0666], ["N", 0.8333, 0.6667, 0.0666], ["N", 0.8333, 0.1667, 0.0666], ["Ga", 0.0, 0.5, 0.1069], ["Ga", 0.1667, 0.8333, 0.1069], ["Ga", 0.0, 0.0, 0.1069], ["Ga", 0.1667, 0.3333, 0.1069], ["Ga", 0.3333, 0.6667, 0.1069], ["Ga", 0.3333, 0.1667, 0.1069], ["Ga", 0.5, 0.5, 0.1069], ["Ga", 0.6667, 0.8333, 0.1069], ["Ga", 0.5, 0.0, 0.1069], ["Ga", 0.6667, 0.3333, 0.1069], ["Ga", 0.8333, 0.6667, 0.1069], ["Ga", 0.8333, 0.1667, 0.1069], ["N", 0.1667, 0.6667, 0.1201], ["N", 0.3333, 1.0, 0.1201], ["N", 0.1667, 0.1667, 0.1201], ["N", 0.3333, 0.5, 0.1201], ["N", 0.5, 0.8333, 0.1201], ["N", 0.5, 0.3333, 0.1201], ["N", 0.6667, 0.6667, 0.1201], ["N", 0.8333, 1.0, 0.1201], ["N", 0.6667, 0.1667, 0.1201], ["N", 0.8333, 0.5, 0.1201], ["N", 0.0, 0.8333, 0.1201], ["N", 1.0, 0.3333, 0.1201], ["Ga", 0.1667, 0.6667, 0.1604], ["Ga", 0.3333, 1.0, 0.1604], ["Ga", 0.1667, 0.1667, 0.1604], ["Ga", 0.3333, 0.5, 0.1604], ["Ga", 0.5, 0.8333, 0.1604], ["Ga", 0.5, 0.3333, 0.1604], ["Ga", 0.6667, 0.6667, 0.1604], ["Ga", 0.8333, 1.0, 0.1604], ["Ga", 0.6667, 0.1667, 0.1604], ["Ga", 0.8333, 0.5, 0.1604], ["Ga", 0.0, 0.8333, 0.1604], ["Ga", 1.0, 0.3333, 0.1604], ["N", 0.0, 0.5, 0.1736], ["N", 0.1667, 0.8333, 0.1736], ["N", 0.0, 0.0, 0.1736], ["N", 0.1667, 0.3333, 0.1736], ["N", 0.3333, 0.6667, 0.1736], ["N", 0.3333, 0.1667, 0.1736], ["N", 0.5, 0.5, 0.1736], ["N", 0.6667, 0.8333, 0.1736], ["N", 0.5, 0.0, 0.1736], ["N", 0.6667, 0.3333, 0.1736], ["N", 0.8333, 0.6667, 0.1736], ["N", 0.8333, 0.1667, 0.1736], ["Ga", 0.0, 0.5, 0.2138], ["Ga", 0.1667, 0.8333, 0.2138], ["Ga", 0.0, 0.0, 0.2138], ["Ga", 0.1667, 0.3333, 0.2138], ["Ga", 0.3333, 0.6667, 0.2138], ["Ga", 0.3333, 0.1667, 0.2138], ["Ga", 0.5, 0.5, 0.2138], ["Ga", 0.6667, 0.8333, 0.2138], ["Ga", 0.5, 0.0, 0.2138], ["Ga", 0.6667, 0.3333, 0.2138], ["Ga", 0.8333, 0.6667, 0.2138], ["Ga", 0.8333, 0.1667, 0.2138], ["N", 0.1667, 0.6667, 0.227], ["N", 0.3333, 1.0, 0.227], ["N", 0.1667, 0.1667, 0.227], ["N", 0.3333, 0.5, 0.227], ["N", 0.5, 0.8333, 0.227], ["N", 0.5, 0.3333, 0.227], ["N", 0.6667, 0.6667, 0.227], ["N", 0.8333, 1.0, 0.227], ["N", 0.6667, 0.1667, 0.227], ["N", 0.8333, 0.5, 0.227], ["N", 0.0, 0.8333, 0.227], ["N", 1.0, 0.3333, 0.227], ["H", 0.3333, 1.0, 0.248], ["H", 0.1667, 0.1667, 0.248], ["H", 0.3333, 0.5, 0.248], ["H", 0.5, 0.8333, 0.248], ["H", 0.6667, 0.6667, 0.248], ["H", 0.6667, 0.1667, 0.248], ["H", 0.8333, 0.5, 0.248], ["H", 0.0, 0.8333, 0.248], ["H", 1.0, 0.3333, 0.248], ["O", 0.9939, 0.9705, 0.964], ["P", 0.9974, 0.8427, 0.9521], ["O", 0.9847, 0.0325, 0.6139], ["P", 0.4893, 0.6431, 0.7819], ["O", 0.095, 0.3378, 0.8783], ["Hf", 0.8443, 0.5532, 0.8654], ["Hf", 0.847, 0.9662, 0.7009], ["O", 0.1228, 0.8312, 0.8787], ["O", 0.5678, 0.5645, 0.7203], ["O", 0.0719, 0.5874, 0.6541], ["P", 0.7287, 0.2661, 0.756], ["O", 0.4225, 0.2422, 0.8636], ["O", 0.6661, 0.8189, 0.9626], ["O", 0.0332, 0.6844, 0.7302], ["O", 0.2917, 0.5717, 0.8586], ["P", 0.337, 0.6439, 0.6927], ["Hf", 0.6581, 0.1481, 0.6415], ["O", 0.2936, 0.4931, 0.6947], ["O", 0.0496, 0.4285, 0.792], ["O", 0.1733, 0.1181, 0.8825], ["O", 0.4786, 0.3471, 0.7492], ["O", 0.1277, 0.8395, 0.9627], ["O", 0.8659, 0.7024, 0.9621], ["P", 0.5095, 0.4898, 0.7504], ["O", 0.343, 0.3472, 0.6538], ["O", 0.4764, 0.7284, 0.7094], ["O", 0.095, 0.3743, 0.6576], ["O", 0.989, 0.4685, 0.9638], ["O", 0.0, 0.2019, 0.7043], ["O", 0.2718, 0.7621, 0.7544], ["P", 0.2492, 0.4296, 0.8654], ["O", 0.3337, 0.1984, 0.6141], ["O", 0.0998, 0.2909, 0.7553], ["Hf", 0.6771, 0.5077, 0.9342], ["P", 0.074, 0.1863, 0.7311], ["O", 0.7203, 0.1073, 0.8705], ["O", 0.529, 0.9774, 0.9627], ["O", 0.1447, 0.0854, 0.6684], ["O", 0.2357, 0.9492, 0.6962], ["O", 0.2491, 0.6102, 0.963], ["O", 0.8345, 0.7237, 0.8692], ["P", 0.4011, 0.9905, 0.8166], ["P", 0.5698, 0.6962, 0.9428], ["O", 0.305, 0.832, 0.6244], ["P", 0.6517, 0.0864, 0.9462], ["O", 0.6852, 0.0212, 0.9206], ["O", 0.4734, 0.3307, 0.8134], ["O", 0.3603, 0.7, 0.6629], ["P", 0.5261, 0.285, 0.836], ["O", 0.4086, 0.1679, 0.9646], ["Hf", 0.1884, 0.2837, 0.6799], ["O", 0.7161, 0.0486, 0.7034], ["O", 0.7284, 0.8596, 0.6147], ["O", 0.7328, 0.6, 0.6108], ["O", 0.7875, 0.1614, 0.9626], ["O", 0.6115, 0.4423, 0.6551], ["O", 0.4786, 0.914, 0.8103], ["O", 0.4435, 0.6122, 0.8102], ["O", 0.8842, 0.2873, 0.7513], ["P", 0.1234, 0.4759, 0.9534], ["O", 0.7896, 0.5096, 0.9036], ["O", 0.3333, 0.3876, 0.8876], ["O", 0.6105, 0.6049, 0.7723], ["P", 0.6105, 0.0975, 0.7077], ["O", 0.0339, 0.704, 0.611], ["O", 0.2034, 0.3309, 0.6125], ["O", 0.4547, 0.7051, 0.9302], ["P", 0.7879, 0.0888, 0.8944], ["O", 0.7185, 0.3713, 0.6173], ["P", 0.0189, 0.6871, 0.6423], ["O", 0.8945, 0.2466, 0.9087], ["P", 0.9999, 0.4197, 0.6451], ["P", 0.0341, 0.3872, 0.7635], ["O", 0.8631, 0.5963, 0.6502], ["O", 0.7151, 0.8262, 0.7307], ["O", 0.6092, 0.1912, 0.9348], ["O", 0.5508, 0.9243, 0.6437], ["O", 0.6952, 0.4257, 0.968], ["O", 0.5246, 0.5537, 0.9611], ["P", 0.7169, 0.4965, 0.6336], ["P", 0.616, 0.7163, 0.7107], ["O", 0.4888, 0.9921, 0.725], ["O", 0.671, 0.3813, 0.8479], ["O", 0.0249, 0.6771, 0.838], ["O", 0.1119, 0.5082, 0.7415], ["O", 0.2741, 0.9, 0.836], ["O", 0.5263, 0.7845, 0.7694], ["P", 0.1162, 0.828, 0.8472], ["O", 0.8504, 0.0129, 0.6574], ["O", 0.5365, 0.1098, 0.6108], ["O", 0.3567, 0.0156, 0.7885], ["O", 0.9733, 0.0373, 0.7388], ["O", 0.667, 0.6785, 0.9223], ["O", 0.1362, 0.3483, 0.9617], ["O", 0.6453, 0.1207, 0.7688], ["O", 0.4991, 0.33, 0.924], ["P", 0.1191, 0.9467, 0.6818], ["O", 0.8523, 0.3272, 0.6554], ["O", 0.8071, 0.1165, 0.6157], ["O", 0.3893, 0.5264, 0.7582], ["O", 0.9729, 0.8847, 0.6943], ["O", 0.4648, 0.4636, 0.6115], ["O", 0.7367, 0.3889, 0.7684], ["O", 0.9905, 0.8496, 0.9213], ["Hf", 0.9806, 0.9066, 0.8822], ["O", 0.2428, 0.3097, 0.8454], ["P", 0.4506, 0.1804, 0.9339], ["P", 0.4119, 0.7984, 0.6351], ["P", 0.8435, 0.9986, 0.6265], ["O", 0.2333, 0.6818, 0.7054], ["O", 0.5737, 0.1314, 0.6794], ["P", 0.2898, 0.2456, 0.8707], ["O", 0.3557, 0.066, 0.9161], ["O", 0.0086, 0.4322, 0.6138], ["O", 0.6861, 0.76, 0.6832], ["O", 0.0837, 0.8312, 0.655], ["O", 0.6823, 0.2421, 0.7238], ["O", 0.8733, 0.0163, 0.8924], ["O", 0.9705, 0.4684, 0.8785], ["Hf", 0.4633, 0.9285, 0.7664], ["P", 0.3374, 0.3343, 0.6228], ["O", 0.1094, 0.473, 0.9205], ["P", 0.1536, 0.6686, 0.7351], ["P", 0.0095, 0.3855, 0.8963], ["O", 0.5046, 0.1303, 0.8324], ["O", 0.2189, 0.2316, 0.7194], ["O", 0.0583, 0.9253, 0.8407], ["O", 0.4227, 0.6969, 0.6146]]}, "structure_after_r2scan": {"lattice_angstrom": [[9.567, 5.524, 0.0], [-9.567, 5.524, 0.0], [0.0, 0.0, 48.581]], "sites_fractional": [["Ga", 0.9988, 0.4942, 0.5777], ["Ga", 0.1656, 0.8206, 0.5822], ["Ga", 0.001, 0.0018, 0.5763], ["Ga", 0.1692, 0.3328, 0.5748], ["Ga", 0.3417, 0.6676, 0.5778], ["Ga", 0.3343, 0.1655, 0.5765], ["Ga", 0.5011, 0.4995, 0.575], ["Ga", 0.6698, 0.834, 0.5762], ["Ga", 0.504, 0.0117, 0.5797], ["Ga", 0.6691, 0.3372, 0.5795], ["Ga", 0.8292, 0.6638, 0.5785], ["Ga", 0.833, 0.165, 0.5756], ["N", 0.1696, 0.6616, 0.5662], ["N", 0.3282, 0.9935, 0.5665], ["N", 0.1673, 0.1639, 0.563], ["N", 0.335, 0.5025, 0.5628], ["N", 0.5042, 0.842, 0.5657], ["N", 0.5035, 0.3313, 0.5637], ["N", 0.6652, 0.6676, 0.5629], ["N", 0.8351, 0.0002, 0.5626], ["N", 0.6716, 0.174, 0.5641], ["N", 0.8369, 0.5017, 0.5648], ["N", 0.0016, 0.8319, 0.5667], ["N", 0.0012, 0.3298, 0.5634], ["Ga", 0.167, 0.6663, 0.525], ["Ga", 0.3321, 0.9982, 0.5253], ["Ga", 0.1666, 0.1659, 0.5235], ["Ga", 0.3337, 0.5009, 0.5234], ["Ga", 0.5009, 0.8354, 0.5248], ["Ga", 0.5012, 0.3328, 0.5239], ["Ga", 0.6668, 0.667, 0.5235], ["Ga", 0.8337, 0.0001, 0.5232], ["Ga", 0.6671, 0.1682, 0.5242], ["Ga", 0.8332, 0.4998, 0.5246], ["Ga", 0.0005, 0.8328, 0.5253], ["Ga", 0.9999, 0.3328, 0.5236], ["N", 0.0, 0.5, 0.5109], ["N", 0.1667, 0.8333, 0.5109], ["N", 0.0, 0.0, 0.5109], ["N", 0.1667, 0.3333, 0.5109], ["N", 0.3333, 0.6667, 0.5109], ["N", 0.3333, 0.1667, 0.5109], ["N", 0.5, 0.5, 0.5109], ["N", 0.6667, 0.8333, 0.5109], ["N", 0.5, 0.0, 0.5109], ["N", 0.6667, 0.3333, 0.5109], ["N", 0.8333, 0.6667, 0.5109], ["N", 0.8333, 0.1667, 0.5109], ["Ga", 0.0, 0.5, 0.4706], ["Ga", 0.1667, 0.8333, 0.4706], ["Ga", 0.0, 0.0, 0.4706], ["Ga", 0.1667, 0.3333, 0.4706], ["Ga", 0.3333, 0.6667, 0.4706], ["Ga", 0.3333, 0.1667, 0.4706], ["Ga", 0.5, 0.5, 0.4706], ["Ga", 0.6667, 0.8333, 0.4706], ["Ga", 0.5, 0.0, 0.4706], ["Ga", 0.6667, 0.3333, 0.4706], ["Ga", 0.8333, 0.6667, 0.4706], ["Ga", 0.8333, 0.1667, 0.4706], ["N", 0.1667, 0.6667, 0.4574], ["N", 0.3333, 1.0, 0.4574], ["N", 0.1667, 0.1667, 0.4574], ["N", 0.3333, 0.5, 0.4574], ["N", 0.5, 0.8333, 0.4574], ["N", 0.5, 0.3333, 0.4574], ["N", 0.6667, 0.6667, 0.4574], ["N", 0.8333, 1.0, 0.4574], ["N", 0.6667, 0.1667, 0.4574], ["N", 0.8333, 0.5, 0.4574], ["N", 0.0, 0.8333, 0.4574], ["N", 1.0, 0.3333, 0.4574], ["Ga", 0.1667, 0.6667, 0.4172], ["Ga", 0.3333, 1.0, 0.4172], ["Ga", 0.1667, 0.1667, 0.4172], ["Ga", 0.3333, 0.5, 0.4172], ["Ga", 0.5, 0.8333, 0.4172], ["Ga", 0.5, 0.3333, 0.4172], ["Ga", 0.6667, 0.6667, 0.4172], ["Ga", 0.8333, 1.0, 0.4172], ["Ga", 0.6667, 0.1667, 0.4172], ["Ga", 0.8333, 0.5, 0.4172], ["Ga", 0.0, 0.8333, 0.4172], ["Ga", 1.0, 0.3333, 0.4172], ["N", 0.0, 0.5, 0.404], ["N", 0.1667, 0.8333, 0.404], ["N", 0.0, 0.0, 0.404], ["N", 0.1667, 0.3333, 0.404], ["N", 0.3333, 0.6667, 0.404], ["N", 0.3333, 0.1667, 0.404], ["N", 0.5, 0.5, 0.404], ["N", 0.6667, 0.8333, 0.404], ["N", 0.5, 0.0, 0.404], ["N", 0.6667, 0.3333, 0.404], ["N", 0.8333, 0.6667, 0.404], ["N", 0.8333, 0.1667, 0.404], ["Ga", 0.0, 0.5, 0.3637], ["Ga", 0.1667, 0.8333, 0.3637], ["Ga", 0.0, 0.0, 0.3637], ["Ga", 0.1667, 0.3333, 0.3637], ["Ga", 0.3333, 0.6667, 0.3637], ["Ga", 0.3333, 0.1667, 0.3637], ["Ga", 0.5, 0.5, 0.3637], ["Ga", 0.6667, 0.8333, 0.3637], ["Ga", 0.5, 0.0, 0.3637], ["Ga", 0.6667, 0.3333, 0.3637], ["Ga", 0.8333, 0.6667, 0.3637], ["Ga", 0.8333, 0.1667, 0.3637], ["N", 0.1667, 0.6667, 0.3505], ["N", 0.3333, 1.0, 0.3505], ["N", 0.1667, 0.1667, 0.3505], ["N", 0.3333, 0.5, 0.3505], ["N", 0.5, 0.8333, 0.3505], ["N", 0.5, 0.3333, 0.3505], ["N", 0.6667, 0.6667, 0.3505], ["N", 0.8333, 1.0, 0.3505], ["N", 0.6667, 0.1667, 0.3505], ["N", 0.8333, 0.5, 0.3505], ["N", 0.0, 0.8333, 0.3505], ["N", 1.0, 0.3333, 0.3505], ["H", 0.3333, 1.0, 0.3295], ["H", 0.1667, 0.1667, 0.3295], ["H", 0.3333, 0.5, 0.3295], ["H", 0.5, 0.8333, 0.3295], ["H", 0.6667, 0.6667, 0.3295], ["H", 0.6667, 0.1667, 0.3295], ["H", 0.8333, 0.5, 0.3295], ["H", 0.0, 0.8333, 0.3295], ["H", 1.0, 0.3333, 0.3295], ["Ga", 0.995, 0.4981, 0.0016], ["Ga", 0.1618, 0.8326, 0.0006], ["Ga", 0.9975, 0.9972, 0.0009], ["Ga", 0.1651, 0.333, 0.0001], ["Ga", 0.3259, 0.6627, 0.9999], ["Ga", 0.3423, 0.1667, 0.9991], ["Ga", 0.5036, 0.5056, 0.999], ["Ga", 0.665, 0.83, 0.9996], ["Ga", 0.5006, 0.9983, 0.9996], ["Ga", 0.6669, 0.3401, 0.0001], ["Ga", 0.8344, 0.6653, 0.0007], ["Ga", 0.8281, 0.168, 0.0004], ["N", 0.1632, 0.667, 0.0136], ["N", 0.333, 0.9961, 0.0127], ["N", 0.1703, 0.1668, 0.0109], ["N", 0.3331, 0.4995, 0.0126], ["N", 0.4956, 0.8281, 0.0125], ["N", 0.4983, 0.3378, 0.0132], ["N", 0.6694, 0.6672, 0.0137], ["N", 0.8307, 0.0012, 0.0124], ["N", 0.6621, 0.1688, 0.0132], ["N", 0.8361, 0.5031, 0.015], ["N", 0.9981, 0.8334, 0.0149], ["N", 0.9972, 0.33, 0.0137], ["Ga", 0.1663, 0.6671, 0.0535], ["Ga", 0.3334, 0.9993, 0.0531], ["Ga", 0.1679, 0.1669, 0.0527], ["Ga", 0.3341, 0.5002, 0.053], ["Ga", 0.4992, 0.8323, 0.053], ["Ga", 0.5, 0.3346, 0.0531], ["Ga", 0.6673, 0.6665, 0.0534], ["Ga", 0.8326, 0.9999, 0.053], ["Ga", 0.6658, 0.1673, 0.0533], ["Ga", 0.8339, 0.5008, 0.0542], ["Ga", 0.9995, 0.8326, 0.0541], ["Ga", 0.9994, 0.3327, 0.0536], ["N", 0.0, 0.5, 0.0666], ["N", 0.1667, 0.8333, 0.0666], ["N", 0.0, 0.0, 0.0666], ["N", 0.1667, 0.3333, 0.0666], ["N", 0.3333, 0.6667, 0.0666], ["N", 0.3333, 0.1667, 0.0666], ["N", 0.5, 0.5, 0.0666], ["N", 0.6667, 0.8333, 0.0666], ["N", 0.5, 0.0, 0.0666], ["N", 0.6667, 0.3333, 0.0666], ["N", 0.8333, 0.6667, 0.0666], ["N", 0.8333, 0.1667, 0.0666], ["Ga", 0.0, 0.5, 0.1069], ["Ga", 0.1667, 0.8333, 0.1069], ["Ga", 0.0, 0.0, 0.1069], ["Ga", 0.1667, 0.3333, 0.1069], ["Ga", 0.3333, 0.6667, 0.1069], ["Ga", 0.3333, 0.1667, 0.1069], ["Ga", 0.5, 0.5, 0.1069], ["Ga", 0.6667, 0.8333, 0.1069], ["Ga", 0.5, 0.0, 0.1069], ["Ga", 0.6667, 0.3333, 0.1069], ["Ga", 0.8333, 0.6667, 0.1069], ["Ga", 0.8333, 0.1667, 0.1069], ["N", 0.1667, 0.6667, 0.1201], ["N", 0.3333, 1.0, 0.1201], ["N", 0.1667, 0.1667, 0.1201], ["N", 0.3333, 0.5, 0.1201], ["N", 0.5, 0.8333, 0.1201], ["N", 0.5, 0.3333, 0.1201], ["N", 0.6667, 0.6667, 0.1201], ["N", 0.8333, 1.0, 0.1201], ["N", 0.6667, 0.1667, 0.1201], ["N", 0.8333, 0.5, 0.1201], ["N", 0.0, 0.8333, 0.1201], ["N", 1.0, 0.3333, 0.1201], ["Ga", 0.1667, 0.6667, 0.1604], ["Ga", 0.3333, 1.0, 0.1604], ["Ga", 0.1667, 0.1667, 0.1604], ["Ga", 0.3333, 0.5, 0.1604], ["Ga", 0.5, 0.8333, 0.1604], ["Ga", 0.5, 0.3333, 0.1604], ["Ga", 0.6667, 0.6667, 0.1604], ["Ga", 0.8333, 1.0, 0.1604], ["Ga", 0.6667, 0.1667, 0.1604], ["Ga", 0.8333, 0.5, 0.1604], ["Ga", 0.0, 0.8333, 0.1604], ["Ga", 1.0, 0.3333, 0.1604], ["N", 0.0, 0.5, 0.1736], ["N", 0.1667, 0.8333, 0.1736], ["N", 0.0, 0.0, 0.1736], ["N", 0.1667, 0.3333, 0.1736], ["N", 0.3333, 0.6667, 0.1736], ["N", 0.3333, 0.1667, 0.1736], ["N", 0.5, 0.5, 0.1736], ["N", 0.6667, 0.8333, 0.1736], ["N", 0.5, 0.0, 0.1736], ["N", 0.6667, 0.3333, 0.1736], ["N", 0.8333, 0.6667, 0.1736], ["N", 0.8333, 0.1667, 0.1736], ["Ga", 0.0, 0.5, 0.2138], ["Ga", 0.1667, 0.8333, 0.2138], ["Ga", 0.0, 0.0, 0.2138], ["Ga", 0.1667, 0.3333, 0.2138], ["Ga", 0.3333, 0.6667, 0.2138], ["Ga", 0.3333, 0.1667, 0.2138], ["Ga", 0.5, 0.5, 0.2138], ["Ga", 0.6667, 0.8333, 0.2138], ["Ga", 0.5, 0.0, 0.2138], ["Ga", 0.6667, 0.3333, 0.2138], ["Ga", 0.8333, 0.6667, 0.2138], ["Ga", 0.8333, 0.1667, 0.2138], ["N", 0.1667, 0.6667, 0.227], ["N", 0.3333, 1.0, 0.227], ["N", 0.1667, 0.1667, 0.227], ["N", 0.3333, 0.5, 0.227], ["N", 0.5, 0.8333, 0.227], ["N", 0.5, 0.3333, 0.227], ["N", 0.6667, 0.6667, 0.227], ["N", 0.8333, 1.0, 0.227], ["N", 0.6667, 0.1667, 0.227], ["N", 0.8333, 0.5, 0.227], ["N", 0.0, 0.8333, 0.227], ["N", 1.0, 0.3333, 0.227], ["H", 0.3333, 1.0, 0.248], ["H", 0.1667, 0.1667, 0.248], ["H", 0.3333, 0.5, 0.248], ["H", 0.5, 0.8333, 0.248], ["H", 0.6667, 0.6667, 0.248], ["H", 0.6667, 0.1667, 0.248], ["H", 0.8333, 0.5, 0.248], ["H", 0.0, 0.8333, 0.248], ["H", 1.0, 0.3333, 0.248], ["O", 0.9941, 0.9652, 0.9636], ["P", 0.0001, 0.8382, 0.9519], ["O", 0.9727, 0.0171, 0.6145], ["P", 0.459, 0.603, 0.7787], ["O", 0.122, 0.3512, 0.8785], ["Hf", 0.8499, 0.5419, 0.8646], ["Hf", 0.8174, 0.9537, 0.6983], ["O", 0.1337, 0.8243, 0.8794], ["O", 0.5403, 0.5581, 0.7155], ["O", 0.044, 0.56, 0.6539], ["P", 0.7007, 0.2292, 0.7558], ["O", 0.4322, 0.2282, 0.8632], ["O", 0.6695, 0.8107, 0.9625], ["O", 0.9912, 0.6408, 0.735], ["O", 0.3366, 0.5818, 0.8619], ["P", 0.2953, 0.6287, 0.6911], ["Hf", 0.6426, 0.1119, 0.6462], ["O", 0.2556, 0.4791, 0.6911], ["O", 0.009, 0.3901, 0.7919], ["O", 0.1812, 0.1135, 0.8811], ["O", 0.4798, 0.3355, 0.7399], ["O", 0.1306, 0.8373, 0.963], ["O", 0.8693, 0.6968, 0.9621], ["P", 0.4927, 0.4699, 0.7445], ["O", 0.3263, 0.3342, 0.6537], ["O", 0.4369, 0.7127, 0.707], ["O", 0.0595, 0.3409, 0.6547], ["O", 0.0009, 0.4772, 0.9634], ["O", 0.9716, 0.1847, 0.7029], ["O", 0.2447, 0.7467, 0.7543], ["P", 0.2798, 0.4355, 0.8671], ["O", 0.3286, 0.1934, 0.6139], ["O", 0.0588, 0.2563, 0.7549], ["Hf", 0.686, 0.5008, 0.9339], ["P", 0.0458, 0.1655, 0.7292], ["O", 0.7415, 0.1174, 0.8714], ["O", 0.5444, 0.976, 0.9628], ["O", 0.1219, 0.0659, 0.6681], ["O", 0.1818, 0.9299, 0.7032], ["O", 0.2606, 0.6187, 0.9633], ["O", 0.8454, 0.7147, 0.869], ["P", 0.4085, 0.9766, 0.8163], ["P", 0.5754, 0.6874, 0.9426], ["O", 0.2983, 0.8355, 0.6203], ["P", 0.6633, 0.0864, 0.9457], ["O", 0.7068, 0.0236, 0.9211], ["O", 0.4742, 0.3145, 0.8132], ["O", 0.3112, 0.6945, 0.6623], ["P", 0.5335, 0.2719, 0.835], ["O", 0.4263, 0.1636, 0.966], ["Hf", 0.164, 0.2661, 0.6779], ["O", 0.6843, 0.042, 0.6968], ["O", 0.7115, 0.8577, 0.6138], ["O", 0.7361, 0.627, 0.6121], ["O", 0.7964, 0.1705, 0.9625], ["O", 0.5983, 0.4731, 0.6555], ["O", 0.4811, 0.8964, 0.809], ["O", 0.4144, 0.5664, 0.8069], ["O", 0.8624, 0.2887, 0.747], ["P", 0.1358, 0.4844, 0.9535], ["O", 0.7899, 0.4945, 0.9026], ["O", 0.352, 0.3784, 0.889], ["O", 0.5882, 0.5798, 0.7676], ["P", 0.574, 0.0802, 0.7064], ["O", 0.0235, 0.6926, 0.6122], ["O", 0.196, 0.325, 0.6119], ["O", 0.4597, 0.6938, 0.9297], ["P", 0.8081, 0.0919, 0.8946], ["O", 0.696, 0.3876, 0.6171], ["P", 0.0024, 0.6716, 0.6431], ["O", 0.9215, 0.2472, 0.9092], ["P", 0.969, 0.3963, 0.6438], ["P", 0.0055, 0.3632, 0.7628], ["O", 0.8487, 0.5933, 0.6515], ["O", 0.6768, 0.819, 0.7274], ["O", 0.611, 0.1795, 0.9325], ["O", 0.5245, 0.8953, 0.6453], ["O", 0.7055, 0.4127, 0.9665], ["O", 0.531, 0.5459, 0.9613], ["P", 0.7011, 0.5115, 0.6337], ["P", 0.5803, 0.7087, 0.7071], ["O", 0.4602, 0.9655, 0.7236], ["O", 0.6791, 0.3701, 0.8465], ["O", 0.0372, 0.6673, 0.8387], ["O", 0.1046, 0.4908, 0.7436], ["O", 0.2856, 0.8903, 0.8368], ["O", 0.4872, 0.7428, 0.7668], ["P", 0.1272, 0.8182, 0.8479], ["O", 0.8265, 0.0121, 0.6558], ["O", 0.5459, 0.1018, 0.6135], ["O", 0.3578, 0.9998, 0.7886], ["O", 0.9499, 0.0127, 0.7349], ["O", 0.6738, 0.6711, 0.9222], ["O", 0.1469, 0.3562, 0.962], ["O", 0.6427, 0.0763, 0.7644], ["O", 0.5042, 0.3237, 0.9248], ["P", 0.0848, 0.925, 0.6825], ["O", 0.8218, 0.308, 0.6549], ["O", 0.8056, 0.1154, 0.6142], ["O", 0.3628, 0.4855, 0.7547], ["O", 0.9275, 0.8586, 0.6882], ["O", 0.4569, 0.4578, 0.6113], ["O", 0.6847, 0.3243, 0.7738], ["O", 0.9948, 0.8433, 0.9212], ["Hf", 0.9896, 0.8995, 0.8815], ["O", 0.2663, 0.3161, 0.846], ["P", 0.456, 0.1743, 0.9344], ["P", 0.3846, 0.7822, 0.6343], ["P", 0.832, 0.9943, 0.6249], ["O", 0.1916, 0.6605, 0.7058], ["O", 0.5296, 0.1182, 0.6792], ["P", 0.3037, 0.2397, 0.8705], ["O", 0.351, 0.0602, 0.9179], ["O", 0.9731, 0.4118, 0.6128], ["O", 0.6489, 0.756, 0.6796], ["O", 0.0833, 0.8121, 0.6577], ["O", 0.6455, 0.2176, 0.7244], ["O", 0.8865, 0.013, 0.8916], ["O", 0.9814, 0.4655, 0.879], ["Hf", 0.4448, 0.9005, 0.7651], ["P", 0.3295, 0.3279, 0.6226], ["O", 0.1258, 0.4819, 0.9207], ["P", 0.123, 0.6435, 0.737], ["P", 0.0295, 0.3893, 0.8964], ["O", 0.5152, 0.118, 0.8312], ["O", 0.1935, 0.2218, 0.7181], ["O", 0.0699, 0.9149, 0.8405], ["O", 0.3888, 0.6731, 0.6155]]}, "definitions": "The barrier for holes is the channel's valence edge less the insulator's, and that for electrons is the insulator's conduction edge less the channel's. By our own rule, the glass's valence edge passes over one filled level for every 20 anions, which in oxides usually puts it 0.2 to 0.7 eV under the highest, and with nitrogen can put it further. Its conduction edge passes over up to as many empty levels that are spread over fewer than ten atoms.", "run_times": ["r²SCAN and HSE06 on the channel's crystal (4 atoms): 11 s on 16 vCPUs (Intel Xeon).", "melt, quench and vibrations of the glass with PET-MAD, 6 runs (102 atoms): 901 to 1,815 s each on 4 vCPUs (AMD EPYC, Intel Xeon).", "r²SCAN relaxation of the glass in the DFT code, 6 runs (102 atoms): 179 to 1,545 s each on 16 vCPUs (AMD EPYC, Intel Xeon).", "levels of the glass in the DFT code, once with HSE06 and twice with dielectric-dependent PBE0, 6 runs (102 atoms): 426 to 597 s each on 16 vCPUs (Intel Xeon).", "melt and quench of the insulator on the channel with PET-MAD, 10 runs (296 atoms): 1,291 to 1,696 s each on 16 vCPUs (AMD EPYC, Intel Xeon).", "r²SCAN relaxation of the stack in the DFT code, 10 runs (386 atoms): 593 to 1,835 s each on 16 vCPUs (AMD EPYC, Intel Xeon)."]}